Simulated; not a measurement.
{"formula": "Ni4Zn3Si", "space_group": "P4/mmm", "property": "plasma frequency and Fermi velocity", "method": {"name": "r²SCAN", "program": "The DFT code and BoltzTraP2 26.3.1", "known_error": "In our tests on 28 metals, its plasma frequencies missed the measured ones by 13% in the median and were mostly too high, most of all in the magnets Fe and FeSn, at 1.7 and 2.6 times the measured."}, "notes": ["BoltzTraP2 interpolated the bands from 507 irreducible k-points. The sums over the Fermi surface are at 300 K, without spin–orbit coupling. The plasma frequency is Drude's, unscreened. All electrons are taken to have one mean free path λ, which isn't calculated. Correlations that make electrons heavier are left out."], "values": {"plasma_frequency_eV": 5.46, "rms_fermi_velocity_1e5_m_per_s": 6.03, "resistivity_times_mean_free_path_1e-16_ohm_m2": 10.9, "lowest_plasma_frequency_eV": 5.13, "highest_plasma_frequency_eV": 6.07, "resistivity_times_mean_free_path_along_best_axis_1e-16_ohm_m2": 10.7, "resistivity_times_mean_free_path_along_worst_axis_1e-16_ohm_m2": 11.0}, "structure": {"cell": {"a": 2.692, "c": 12.607}, "sites": [["Ni", "2g", 0, 0, 0.1269], ["Ni", "2g", 0, 0, 0.3926], ["Zn", "1c", 0.5, 0.5, 0], ["Zn", "2h", 0.5, 0.5, 0.2541], ["Si", "1d", 0.5, 0.5, 0.5]], "relaxed_in": "r²SCAN", "starting_structure": "a calculated one from the Alexandria database"}, "ground_state": {"method": "r²SCAN", "program": "dft", "energy_above_hull_meV_per_atom": 24, "magnetic_order": "none"}, "notes_on_the_results": {"notes": ["The plasma frequency is 5.13 eV in the ab plane and 6.07 along c, with a root mean square of 5.46. On their own k-mesh, these sums have 0.36 states per eV and atom at the Fermi level.", "The resistivity times λ is 11.0 × 10⁻¹⁶ Ω m² in the ab plane and 10.7 along c, with a harmonic mean of 10.9."]}, "run_times": {"this_property": ["r²SCAN single point with band energies, 2 runs (8 atoms, 484 k-points): 22 s (bands at 225 k-points) and 24 s (bands at 98 k-points) on 4 vCPUs (AMD EPYC).", "r²SCAN single point with band energies, 3 runs (8 atoms, 484 k-points): from 12 s (bands at 507 k-points) to 16 s (bands at 320 k-points) on 16 vCPUs (AMD EPYC), summing to 42 s.", "BoltzTraP2, band interpolation and Boltzmann transport, 3 runs (8 atoms, 8 bands): from 12 s (98 irreducible k-points) to 17 s (507 irreducible k-points) on 4 vCPUs (AMD EPYC), summing to 41 s.", "Together these used 17 vCPU-minutes."]}}